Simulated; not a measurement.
{"step": "Ir(CH2CHCHCH2)* → Ir* + CH2CHCHCH2*", "face": "Ir(211)", "about": "Part of a network of reactions for the thermal atomic layer deposition of Ir on itself. The slab was cut from the crystal at rev-vdW-DF2's lattice (a = 3.859 Å), and is 8.5 Å thick, with its lowest 50% of atoms held. It has (111) terraces three atoms wide, between (100) steps. In rev-vdW-DF2's tests of this slab with Cl, CO and an adatom, a finer k-mesh than the energies' moved an energy of adsorption by up to 0.008 eV (0.4%), a wider cell (where the site was the same) by 0.009 eV (0.5%), and more held layers by 0.02 eV (1.2%), where the percentages are of those energies' mean size.", "method": "Plane-wave PAW DFT in our DFT code. rev-vdW-DF2 made the structures and vibrations, from starts that learned potentials proposed, and r²SCAN+rVV10, optB88-vdW and RPBE are single points on those structures. optB88-vdW is close kin to rev-vdW-DF2, so their agreement shows little, and RPBE has no dispersion, so it binds large fragments too weakly. A star marks what is adsorbed. Each fragment is alone in its cell on a clean face, where a film that grows is crowded and rough. Energies are electronic, with no zero-point energy unless they say so. The slab is Ir72, with its lowest 36 atoms held, in a cell of 1.09 nm² by 25 Å, with a dipole correction. Its k-mesh is 2×2 shifted for structures and 3×3 shifted for energies, which are extrapolated from a Gaussian smearing of 0.2 eV. Each energy had a search for lower electronic states. rev-vdW-DF2's also tested for a magnet, and the other methods have spin only where it found one. Wavenumbers are with the slab held still, so by the reduced mass the stretch of a bond to one of its atoms is too low, by up to about half where that atom is much the lighter. Reactants and products are each at their lowest found, and apart, from runs that aren't among those timed here. Atoms count as bonded within 1.22 times the sum of their covalent radii plus 0.1 Å, and hollows of different stacking aren't told apart.", "search": "The learned potential PET-MAD began 32 scans, and refined the lowest, which it also tried at 24 other places. Another learned potential climbed from 32 copies of the lowest tops. DFT tried 3 of the lowest paths, and a lower one may exist. Moves between sites and conformers are taken to be faster than the step. One calculator jumped between all these structures, which is the likely cause of any warning on its trajectory's energy.", "known_errors": ["Against 15 barriers of small molecules on Ru, Rh, Ir and NiAl, derived from measurements (three are those of functionals that match molecular beams, one of them RPBE), the mean absolute error was 0.41 eV (46% of the mean size) in rev-vdW-DF2, 0.50 (55%) in r²SCAN+rVV10, 0.35 (39%) in optB88-vdW and 0.16 (18%) in RPBE. On average rev-vdW-DF2 put the 7 from the gas 0.56 eV (77%) too low, the 5 splittings on the surface 0.29 eV (31%) too low and the 3 recombinations 0.28 eV (22%) too high. In rev-vdW-DF2, 29 differences between them of over 0.2 eV (0.87 on average) were 58% off, and 86% had the right sign. So rev-vdW-DF2 missed our pass mark (0.2 eV and 25%, with differences under 50% off and 85% right in sign). RPBE met it. Trends between faces are barely tested. No measured case had a halogen, a precursor or a large ligand, or was on Mo or a silicide.", "In all 26 whole reactions that were checked against tabulated enthalpies (of metal halides, carbonyls and RuO₄), all four methods put the way from the gaseous precursor to the film too far uphill, by a mean 1.6 to 1.9 eV a molecule (47% to 57% of the mean size). Their spread doesn't show this error, and how it's shared among the steps is unknown.", "A random 162 steps were searched again on PET-MAD alone, about three times as hard and from another seed. In rev-vdW-DF2 its top was over 0.1 eV lower (about 14% of a typical barrier) in 24, and that much higher in 11. Only 10 of the lower ones were converged saddles that lead to the products, and those were at most 0.5 eV lower.", "As a test of the program alone, VASP made r²SCAN+rVV10 single points on the same structures for 1099 steps of smaller fragments without spin. Its barriers differed from our DFT code's by a mean 0.004 eV (0.6% of their mean size), and by at most 0.03."], "outcome": "The top is a saddle that was converged on DFT's forces, with a negative curvature along its mode. DFT relaxations from its two sides gave the structures before and after it. Those could stop at 0.05 eV/Å, so either may be a shelf and no true minimum. The saddle's mode hardly changes the reacting Ir–C distance, so it's mainly another motion, such as a turn, a slide or an approach to the slab.", "top_above_the_reactants_eV": {"rev-vdW-DF2": 0.88, "r²SCAN+rVV10": 0.95, "optB88-vdW": 0.87, "RPBE": 1.03, "range": "0.16 eV, 17% of their mean size (0.08 eV without RPBE)"}, "reaction_energy_eV": {"rev-vdW-DF2": -0.05, "r²SCAN+rVV10": -0.02, "optB88-vdW": -0.06, "RPBE": -0.04, "range": "0.04 eV, of values near zero (0.04 eV without RPBE)", "signs": "too near zero to tell"}, "rates": {"about": "By transition-state theory, at kT/h over the highest in free energy of the top and the two sides, with no tunnelling, diffusion or count of equivalent paths. Where two fragments meet, a constant is per site, and is to be multiplied by both coverages. The adsorbate's atoms vibrate harmonically on a rigid slab, with imaginary modes and those under 50 cm⁻¹ raised to that, which understates the entropy of what is loosely bound.", "°C": [200, 300, 400], "forward": {"rev-vdW-DF2_zero_point_change_to_the_top_eV": 0.01, "rev-vdW-DF2_prefactor_over_the_top_at_300_°C_per_s": "2.0e+12", "log10_rate_constant_per_s": {"rev-vdW-DF2": [2.8, 4.5, 5.7], "r²SCAN+rVV10": [2.0, 3.8, 5.1], "optB88-vdW": [2.9, 4.5, 5.7], "RPBE": [1.2, 3.2, 4.5], "range": [1.7, 1.3, 1.2], "range_without_RPBE": [0.9, 0.7, 0.6]}}, "backward": {"rev-vdW-DF2_zero_point_change_to_the_top_eV": 0.0, "rev-vdW-DF2_prefactor_over_the_top_at_300_°C_per_s": "2.0e+12", "log10_rate_constant_per_s": {"rev-vdW-DF2": [2.4, 4.1, 5.4], "r²SCAN+rVV10": [1.9, 3.7, 5.0], "optB88-vdW": [2.4, 4.1, 5.3], "RPBE": [0.9, 2.9, 4.3], "range": [1.5, 1.2, 1.1], "range_without_RPBE": [0.5, 0.4, 0.4]}}}, "in_rev-vdW-DF2": {"apart": {"Ir(CH2CHCHCH2)*": "Ir to 5 Ir; C to 1 Ir (×3)", "Ir*": "Ir to 5 Ir", "CH2CHCHCH2*": "C to 1 Ir (×4)"}, "along_the_path": {"before": {"eV_against_the_top_on_the_structures_mesh": -0.82, "parting_Ir1–C9_Å": 2.08, "bonded": "Ir to 5 Ir; C to 1 Ir (×3)"}, "top": {"eV_against_the_top_on_the_structures_mesh": 0.0, "parting_Ir1–C9_Å": 3.66, "bonded": "Ir to 5 Ir; C to 1 Ir (×4)"}, "after": {"eV_against_the_top_on_the_structures_mesh": -0.02, "parting_Ir1–C9_Å": 3.76, "bonded": "Ir to 5 Ir; C to 1 Ir (×4)"}}, "at_the_top": {"bonds_to_the_slab_Å": {"Ir1–Ir(s)": [2.53, 2.57, 2.59, 2.62, 2.69], "C2–Ir(s)": [2.15], "C5–Ir(s)": [2.17], "C7–Ir(s)": [2.45], "C9–Ir(s)": [2.14]}, "own_bonds_Å": {"C2–C5": 1.44, "C5–C7": 1.46, "C7–C9": 1.46}, "bader_charge_e": -0.19, "bader_charges_e": {"Ir1": -0.09, "C2": -0.11, "C5": -0.09, "C7": -0.07, "C9": -0.11}, "work_function_eV": {"clean": 5.53, "with_it": 4.75}, "d_band_centre_of_the_bonded_atoms_when_clean_eV": -2.1, "largest_move_of_a_slab_atom_Å": 0.12, "wavenumbers_cm-1": "81i 106 110 112 123 152 300 322 393 443 525 532 716 728 744 855 898 923 985 1003 1033 1120 1181 1325 1369 1417 1442 2968 2986 3030 3046 3049 3107", "structure_Å": "Ir1 0.00 0.00 0.73; C2 2.18 -4.01 2.17; H3 3.15 -4.34 2.55; H4 1.93 -2.98 2.41; C5 1.17 -5.01 1.99; H6 1.42 -6.05 2.17; C7 -0.25 -4.71 1.77; H8 -0.94 -5.56 1.88; C9 -0.73 -3.36 2.00; H10 -0.16 -2.78 2.74; H11 -1.81 -3.29 2.20; Ir(s) 1.24 -0.83 -1.36; Ir(s) -0.94 0.96 -1.41; Ir(s) 1.54 1.75 -0.62; Ir(s) -2.36 -0.79 0.03; Ir(s) -0.29 -2.52 0.09; Ir(s) 1.92 -4.34 0.06; Ir(s) -0.58 -5.12 -0.63"}}, "run_times": ["a search for a fragment's poses with the learned potential PET-MAD (83 atoms): 728 s on 16 vCPUs (Intel Xeon).", "a search for a step's saddles with the learned potential PET-MAD (83 atoms): 1,343 s on 16 vCPUs (AMD EPYC).", "rev-vdW-DF2 search for a saddle and its ends in our DFT code, with the learned potential PET-MAD choosing the steps (83 atoms): 1,670 s on 16 vCPUs (Intel Xeon).", "rev-vdW-DF2 relaxation of a slab in our DFT code (72 atoms): 37 s on 16 vCPUs (AMD EPYC).", "rev-vdW-DF2 single point on a slab in our DFT code, with a search for lower electronic states, 3 runs (72 to 83 atoms): 23 to 357 s each on 16 vCPUs (AMD EPYC).", "r²SCAN+rVV10 single point on a slab in our DFT code, with a search for lower electronic states, 2 runs (72 to 83 atoms): 120 to 328 s each on 16 vCPUs (AMD EPYC).", "optB88-vdW single point on a slab in our DFT code, with a search for lower electronic states, 2 runs (72 to 83 atoms): 48 to 75 s each on 16 vCPUs (AMD EPYC).", "RPBE single point on a slab in our DFT code, with a search for lower electronic states, 2 runs (72 to 83 atoms): 37 to 83 s each on 16 vCPUs (AMD EPYC, Intel Xeon).", "searches for saddles and their ends with a learned potential, and not DFT (83 atoms): 45 s on one shared H100.", "rev-vdW-DF2 force constants of an adsorbate by finite differences in our DFT code, 2 runs (83 atoms): 880 to 1,096 s each on 16 vCPUs (Intel Xeon)."]}